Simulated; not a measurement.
{"formula": "C3H7N11O2", "space_group": "Cc", "property": "refractive index and optical absorption", "method": {"name": "r²SCAN+rVV10 by independent particles, moved to HSE06's gap, without excitons, local fields, phonons or spin–orbit coupling", "program": "dft", "known_error": "In our tests on three crystals of molecules or rare-gas atoms the refractive index was 6 to 9% too high, partly because their relaxed cells are denser than the measured ones."}, "notes": ["Local fields, which are strong in a molecule or a molecular ion, would lower the index most along its bonds, and can halve the birefringence, though they hardly changed a carbonate's.", "The onsets rest on HSE06's gap, which is too narrow in such crystals, and leave out excitons, which lower a real edge and so take back much of that error, or reverse it. In our two tests, that gap lay 0.3 and 0.4 eV above the measured edge of absorption.", "Coordinates of k are in the reciprocal axes of the conventional cell."], "caution": "The crystal's structure or ground state is in some doubt; see the notes after the results.", "structure": {"cell": {"a": 14.128, "b": 3.52, "c": 17.716, "beta": 108.57}, "sites": [["C", "4a", 0, 0.0058, 0], ["C", "4a", 0.1926, 0.0602, 0.533], ["C", "4a", 0.2285, 0.2157, 0.149], ["H", "4a", 0.03, 0.0146, 0.7469], ["H", "4a", 0.0672, 0.3582, 0.693], ["H", "4a", 0.1126, 0.5068, 0.825], ["H", "4a", 0.3619, 0.4219, 0.9204], ["H", "4a", 0.3661, 0.3338, 0.5086], ["H", "4a", 0.4445, 0.1669, 0.19], ["H", "4a", 0.4931, 0.0254, 0.8197], ["O", "4a", 0.253, 0.3308, 0.8246], ["O", "4a", 0.3663, 0.394, 0.2842], ["N", "4a", 0.0194, 0.2976, 0.7247], ["N", "4a", 0.042, 0.432, 0.289], ["N", "4a", 0.0405, 0.1823, 0.4467], ["N", "4a", 0.0518, 0.1555, 0.0702], ["N", "4a", 0.1356, 0.2102, 0.4637], ["N", "4a", 0.1512, 0.1111, 0.0841], ["N", "4a", 0.205, 0.4058, 0.2068], ["N", "4a", 0.2783, 0.4875, 0.273], ["N", "4a", 0.2914, 0.0656, 0.5644], ["N", "4a", 0.314, 0.1036, 0.136], ["N", "4a", 0.4017, 0.477, 0.4752]], "relaxed_in": "r²SCAN+rVV10", "starting_structure": "a measured one from the Crystallography Open Database"}, "values": {"refractive_index_at_long_wavelengths": 1.93, "electronic_permittivity": 3.73, "refractive_index_at_589_nm": 2.14, "refractive_index_at_589_nm_by_polarisation": {"along b": 1.75, "at 27° from c": 1.94, "at 46° from a": 2.62}, "birefringence_at_long_wavelengths": 0.589, "birefringence_at_589_nm": 0.869, "abbe_number": null, "onset_of_direct_absorption_at_1_per_μm_eV": 2.37, "onset_above_band_gap_eV": 0.12, "onset_of_direct_absorption_at_10_per_μm_eV": 2.43, "direct_absorption_at_589_nm_per_μm": 0, "efficiency_of_an_ideal_solar_cell_0.5_μm_thick_by_direct_absorption_percent": 9.7}, "ground_state": {"method": "r²SCAN+rVV10", "program": "dft", "energy_above_hull_meV_per_atom": 422, "magnetic_order": "none"}, "notes_on_the_results": {"notes": ["Every transition is moved up by 0.77 eV, which makes the least direct gap 2.35 eV, as in HSE06. The band gap in HSE06 is 2.25 eV, and without phonons nothing is absorbed between the two.", "The transition across r²SCAN+rVV10's least direct gap, at the zone-boundary point k = (0.5, 0.5, −0.5), is forbidden or nearly so: its Kane energy 2|p|²/m is under 0.01 eV. The first transition at that point whose mean Kane energy is 1 eV or more lies 2.82 eV higher. But absorption is strong just above that gap, so the transition across the least direct gap doesn't describe the edge.", "The polarisations' onsets lie close together: their spread, from where one reaches 1 per μm to where all do, is 0.03 eV.", "Up to 9 eV, the mean ε₂, smoothed by 0.1 eV, has 8 peaks, of which the lowest in energy and the most prominent are 2.0 at 2.5 eV, 3.6 at 3.2 eV, 5.5 at 4.1 eV and 3.9 at 5.3 eV.", "The mean index doesn't rise from 656 nm to 486, where it is 2.07 and 1.85, so it has no Abbe number.", "Sunlight (AM1.5G) offers 9.7 mA/cm² above the band gap of 2.25 eV, of which a film 500 nm thick on a mirror, with no reflection at its front, absorbs 5.4 by direct transitions. With only the radiative loss of a perfect absorber with that gap, a film's efficiency would be 9.7%.", "The remaining notes are on the crystal's structure and ground state.", "Its volume ends 5% smaller than in the measured structure from which it began. The calculation leaves out thermal and zero-point expansion.", "In our tests on crystals of molecules, so narrow a gap in r²SCAN+rVV10 was typically 25 to 40% narrower than HSE06's, which may itself be too narrow."]}, "run_times": {"this_property": ["HSE06 single point with band energies (46 atoms, 48 k-points, bands at 3 k-points): 57 s on 32 vCPUs (Intel Xeon).", "r²SCAN+rVV10 single point with independent-particle optics (46 atoms, 48 k-points, 192 bands, k·p interpolation between the k-points): 1.7 min on 16 vCPUs (Intel Xeon).", "r²SCAN+rVV10 single point with independent-particle optics (46 atoms, 48 k-points, 1 k-point for the optics, 59 empty bands): 57 s on 16 vCPUs (Intel Xeon).", "Together these used 73 vCPU-minutes."]}}